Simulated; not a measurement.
{"formula": "Pt2Ge", "space_group": "P-62m", "property": "the formation energy and the cohesive energy", "method": {"name": "the RPA on formation and cohesion, starting from the crystal as relaxed in r²SCAN", "program": "VASP 6.6.1", "as_run": ["VASP calculated the energy by the RPA, with exact exchange, on r²SCAN's orbitals, for the structure that r²SCAN relaxed, and moved no atom."], "by_quantity": ["formation energy, cohesive energy: RPA"], "in_general": "Exact exchange plus correlation in the random-phase approximation (RPA), on r²SCAN's orbitals, for the relaxed crystal, its elements and most free atoms, without vibrations. It takes metals and magnets. In our tests it missed 41 measured formation enthalpies by 0.05 eV per atom on average, and r²SCAN by 0.07. Twelve light insulators' cohesive energies were 0.1 to 0.4 eV per atom below the measurements in Goldzak et al. (2022). VASP gives the exchange and correlation energies. In a second check, our DFT code repeats them for the crystal and most elements, but no free atom. Our own scripts combine and extrapolate runs with several cutoffs, k-meshes, boxes and frozen cores.", "caveats": ["The error is judged from the changes with the k-mesh and from tests against a second program. The cohesive energy's error also has an allowance for the free atoms, which is largest, and partly a guess, for an open d shell. Both errors leave out the RPA's own error.", "The RPA's orbitals, r²SCAN's and not PBEsol's, were chosen here partly because they matched measured energies and volumes slightly better, in tests that may have included this crystal."]}, "notes": ["VASP calculated the energy by the RPA, with exact exchange, on r²SCAN's orbitals, for the structure that r²SCAN relaxed, and moved no atom.", "The exact exchange has a correction for the frozen outer core of Ge, from separate runs with and without those shells in the valence.", "The error is judged from the changes with the k-mesh and from tests against a second program. The cohesive energy's error also has an allowance for the free atoms, which is largest, and partly a guess, for an open d shell. Both errors leave out the RPA's own error. Between two forms of one formula the elements cancel, which usually leaves an error of 0.01 to 0.025 eV per atom. The calculations went as far as 45 k-points for Pt₂Ge, with reduced cutoffs on the finest mesh."], "structure": {"cell": {"a": 6.724, "c": 3.558}, "sites": [["Pt", "3f", 0.3782, 0, 0], ["Pt", "3g", 0.7171, 0, 0.5], ["Ge", "1a", 0, 0, 0], ["Ge", "2d", "1/3", "2/3", 0.5]], "relaxed_in": "r²SCAN", "starting_structure": "a calculated one from the Materials Project"}, "values": {"formation_energy_by_the_RPA_in_eV_per_atom": -0.37, "cohesive_energy_by_the_RPA_in_eV_per_atom": 5.38}, "notes_on_the_results": {"notes": ["Formation energy by the RPA: −0.37 ± 0.03 eV per atom, from fcc Pt (space group Fm-3m) and Ge (space group Fd-3m), whose energies were found beforehand. Solid Pt and Ge are as r²SCAN+rVV10 relaxed them.", "r²SCAN itself gives a formation energy of −0.359 eV per atom.", "Cohesive energy by the RPA: 5.38 ± 0.18 eV per atom, from free atoms, without zero-point motion. For comparison, it gives 5.6 ± 0.3 for fcc Pt and 3.87 for Ge, in eV per atom.", "r²SCAN itself gives a cohesive energy of 5.44 eV per atom. On the same structure as the RPA, exact exchange alone gives 1.8 eV per atom. All of these leave out spin–orbit coupling, which lowers a free atom of Pt, whose shell is open. That alone would make a measured cohesive energy lower, by up to about 0.40 eV per atom."], "on_the_method": {"uncertainty_of_the_calculation": {"formation energy": "0.03 eV per atom", "cohesive energy": "0.18 eV per atom"}}}, "run_times": {"this_calculation": ["Choice of k-meshes: 1 s on 4 vCPUs (AMD EPYC).", "VASP, r²SCAN ground state (9 atoms, 2,592 k-points): 6.1 min on 16 vCPUs (Intel Xeon).", "VASP, RPA@r²SCAN total energy with its ground state (9 atoms, 12 k-points, 460 eV cutoff, all bands, 307 eV response cutoff): 68 min on 32 vCPUs (AMD EPYC).", "VASP, EXX@r²SCAN energy with its ground state, 2 runs (9 atoms, 12 k-points): 55 to 89 s each on 16 vCPUs.", "VASP, RPA@r²SCAN total energy at reduced cutoffs with its ground state (9 atoms, 12 k-points, 380 eV cutoff, bands to 220 eV, 150 eV response cutoff): 6.6 min on 16 vCPUs (AMD EPYC).", "VASP, RPA@r²SCAN total energy at reduced cutoffs with its ground state, 2 runs (9 atoms, 380 eV cutoff, bands to 220 eV, 150 eV response cutoff): 8.7 min (20 k-points) and 31 min (45 k-points) on 32 vCPUs (AMD EPYC).", "Together these used 62 vCPU-hours."]}}